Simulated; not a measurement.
{"formula": "BaSrCa2Sb2O", "space_group": "I4mm", "property": "large polarons", "method": {"name": "r²SCAN+rVV10, by Fröhlich's model and Feynman's solution of it, from the band masses, the Born charges and the vibrations at Γ, with the response to a field in r²SCAN", "program": "dft", "known_error": "In our tests on six simple semiconductors and halides, the electrons' coupling lay within 20% of the value that follows from measurements in five (listed by Devreese, arXiv:cond-mat/0004497) and was half of it in CuCl (whose measured phonon we took from memory), and holes, edges of d or f bands and compounds of Pb, Bi or Po weren't tested."}, "notes": ["Spin–orbit coupling is left out. Where an edge is made of the levels of Sb, other than s levels, it can change that carrier's mass severalfold, and the other values change with the mass.", "Masses are in electron masses, at the polar phonons' energy from each band edge, and α is the Fröhlich coupling. The model leaves out short-range forces, which can trap a carrier whatever its α.", "Here k is in the reciprocal vectors of the cell that is given.", "The remaining notes are on the crystal's structure and ground state.", "Without spin–orbit coupling, a narrow gap in r²SCAN+rVV10 of a compound of Sb, Te, Hg or Tl can be too wide as well as too narrow.", "With spin–orbit coupling a gap in r²SCAN+rVV10 is usually too narrow, so it needn't be nearer the real one than the gap without."], "caution": "Some of these results are doubtful; see the notes after them.", "structure": {"cell": {"a": 4.823, "c": 17.336}, "sites": [["Ba", "2a", 0, 0, 0], ["Sr", "2a", 0, 0, 0.3303], ["Ca", "4b", 0, 0.5, 0.1719], ["Sb", "2a", 0, 0, 0.5415], ["Sb", "2a", 0, 0, 0.8003], ["O", "2a", 0, 0, 0.1794]], "relaxed_in": "r²SCAN+rVV10", "starting_structure": "a calculated one from the Open Quantum Materials Database"}, "values": {"electron_frohlich_coupling": 0.829, "electron_polaron_binding_meV": 22, "electron_polaron_mass_m_e": 0.25, "hole_frohlich_coupling": 1.08, "hole_polaron_binding_meV": 29, "hole_polaron_mass_m_e": 0.36, "mean_longitudinal_polar_phonon_meV": 27}, "ground_state": {"method": "r²SCAN+rVV10", "program": "dft", "energy_above_hull_meV_per_atom": 4, "magnetic_order": "none"}, "notes_on_the_results": {"notes": ["ε∞ is 7.68 and ε₀ is 17.2, and 1/ε∞ − 1/ε₀, as a mean over directions, is 0.0724. The longitudinal polar modes that screen most lie between 16 and 42 meV.", "Electrons, at the zone-boundary point k = (0, 0, 1): the conductivity mass is 0.21, and α uses ⟨√m⟩² = 0.24. Summed over the polar modes, α is 0.83, and with a mean phonon of 27 meV the length √(ħ/2mω) is 24.5 Å. The polaron is bound by 22.3 meV, and its mass is 0.25. With the band's anisotropy, the coupling adds to the polaron's mass, to first order, as α = 0.97 would in a round band. By direction and band, the masses run from about 0.14 to 1.1 or more, so one mass stands for them only roughly.", "Holes, at the zone-boundary point k = (0, 0, 1): the conductivity mass is 0.28, and α uses ⟨√m⟩² = 0.40, over 2 bands. Summed over the polar modes, α is 1.08, and with a mean phonon of 27 meV the length √(ħ/2mω) is 18.9 Å. The polaron is bound by 29.2 meV, and its mass is 0.36. With the band's anisotropy, the coupling adds to the polaron's mass, to first order, as α = 1.36 would in a round band. By direction and band, the masses run from about 0.11 to 4.0 or more, so one mass stands for them only roughly. The band is no ellipsoid, and by a rough estimate its warping could change the polaron's mass by a tenth to a fifth.", "Each band within 0.12 eV of an edge is calculated out to 0.4 Å⁻¹ from it, and interpolated smoothly between the calculated directions. The conductivity mass is from the carriers' mean squared speed in those bands, by Boltzmann's weights. Their kT is set to two fifths of the phonons' energy, so that a parabolic band's current would be carried at that energy.", "For the coupling and the range of masses, a band is taken as a parabola in each direction, which understates α and the polaron's mass where it flattens further out. Where it doesn't reach the phonons' energy, the parabola is fitted where it comes nearest to that, and is rough. In the coupling, a split-off band counts by its Boltzmann factor at 300 K, or is left out if it's over 0.04 eV away and flat in some direction. A polaron's mass is the conductivity mass times the factor that Feynman's whole solution gives for the ellipsoid that best fits its band.", "With so narrow a calculated gap, ε∞ and a light band's mass can be far off, and the polarons' values with them."]}, "run_times": {"this_property": ["r²SCAN+rVV10 finite-difference Γ-point phonons with their ground state (7 atoms, 147 k-points): 67 s on 16 vCPUs (AMD EPYC).", "r²SCAN DFPT permittivity and Born charges with their ground state (7 atoms, 147 k-points, 588-point k-mesh for the density and further k-points of its own for the field's response): 48 s on 16 vCPUs (AMD EPYC).", "r²SCAN+rVV10 single point with band energies (7 atoms, 75 k-points, bands at 49 k-points): 12 s on 4 vCPUs (AMD EPYC).", "r²SCAN+rVV10 single point with band energies (7 atoms, 75 k-points, bands at 169 k-points): 57 s on 4 vCPUs (Intel Xeon).", "Together these used 35 vCPU-minutes."]}}